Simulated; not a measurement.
{"material": "amorphous SiO₂/largely crystalline HfO₂ with an oxide layer of 75% U and 25% B", "family": "dipole layers between amorphous silica and largely crystalline hafnia", "design": {"dopant": "U", "codopant": "B", "share": 25}, "added_cations_1e14_per_cm2": {"B": 1.81, "U": 5.44}, "method": "Learned potentials made this structure. NEP89 quenched the two films, and PET-MAD relaxed them, and then, with every mass set to 25 u, melted the middle of the stack at 5000 K, held it at 3200 K for 4.5 ps, cooled it to 1400 K in 9 ps and then to 100 K, and relaxed it. r²SCAN at 500 eV (PAW, Γ point, dipole correction) then relaxed it for up to 12 steps, towards 0.12 eV/Å. Atoms tagged 0 stayed where the potentials put them, and those tagged 2 moved as one body. The undoped stacks' and crystalline oxides' values were calculated beforehand in the DFT code, with the same PAW files. A threshold shift is the vacuum step of a blank, which is the same stack with a layer of HfO₂, less this stack's.", "check_against_measurements": "This method missed its check: for six elements, differences between mean shifts were 0.32 V off, where 0.25 was allowed and predicting no change gives 0.44. That supports a large change's direction, and not its size. The other quantities are unchecked. No measured shift was compared for B. No measured shift was compared for U.", "limits": "There is no silicon channel, gate metal or fixed charge, and the layer was put at the interface by hand. The potentials have no explicit long-range electrostatics. PET-MAD's energies favour large dipoles more than r²SCAN's do, so it probably exaggerates differences between layers. The slab's free faces can set its gap. The melt's height is fixed by an assumed volume for each oxide, which the added thickness mostly repeats.", "note": "This is one small glass. Its step scatters from glass to glass by 0.6 to 1.2 V, depending on the layer, so only the mean of many is a prediction. A state's shares are as the DFT code divides it among the atoms, and another division would give other shares.", "zero_of_the_shifts": "The blank only adds HfO₂ to HfO₂, which should shift nothing, yet its vacuum step lies 0.26 ± 0.05 V from that of the stack with no layer, for an unknown cause. So the zero of these shifts is unsure by about that much, and those from the blank were mostly more negative than the measured ones.", "threshold_shift_of_all_cells_V": {"mean": -0.336, "standard_error": 0.064, "cells": 117, "mean_from_the_stack_with_no_layer": -0.076}, "r2SCAN": {"vacuum_step_hafnia_less_silica_eV": -1.28, "slab_gap_eV": 1.759, "highest_filled_state_shares": {"Si": 0.01, "O": 0.85, "Hf": 0.01, "U": 0.13, "B": 0.0}, "lowest_empty_state_shares": {"Si": 0.0, "O": 0.14, "Hf": 0.01, "U": 0.85, "B": 0.0}, "threshold_shift_V": -0.336, "largest_force_left_eV_per_angstrom": 0.642, "dopants": {"B": {"effective_coordination_number": 2.97, "oxygen_bond_angstrom": 1.368, "share_of_its_oxygens_on_Si": 0.5, "share_of_its_oxygens_on_Hf": 0.17}, "U": {"effective_coordination_number": 4.61, "oxygen_bond_angstrom": 2.036, "share_of_its_oxygens_on_Si": 0.17, "share_of_its_oxygens_on_Hf": 0.48}}, "Si_O_Si_bridges": 44, "oxygens_on_one_Si": 8, "O_O_bonds": 0}, "structure_from_the_learned_potentials": {"cell_angstrom": [10.5, 10.5, 30.0], "elements": "Si O Si O O O O O O Si O O O O Si Si O Si O Si O O O O Si O Si Si O O Si O O Si Si Si O O O Si O Si O O O Si Si Si Si O O O O O O O O O O O Si Si O O Si O O Si O O O O Hf O O O O O O O O O O O Hf Hf Hf O Hf O O O O O Hf Hf O O Hf O Hf O O O Hf O O O O Hf Hf O O Hf O O O O Hf Hf O O Hf Hf O O Hf O O Hf O O O Hf Hf O O O Hf O Hf O Hf O O U O O U O O B U O U O O O O O O O O O B U O O O U O O O", "tags": "11101010110010101110000110000110000010011010110111100110111000100001110011112122211211121222111221212222121122212221211121121112211112211221222211111111111111111111111111111", "positions_angstrom": [[5.511, 8.391, 11.558], [10.292, 1.353, 10.502], [2.892, 8.101, 13.235], [9.895, 1.526, 6.213], [5.628, 4.894, 11.904], [2.95, 8.216, 5.491], [2.977, 9.413, 14.188], [3.954, 6.67, 8.915], [4.382, 2.962, 12.92], [0.64, 2.272, 11.631], [7.539, 0.433, 5.444], [5.524, 9.154, 5.416], [2.333, 1.147, 15.662], [8.316, 4.594, 7.856], [7.234, 0.207, 11.597], [4.426, 3.384, 8.738], [2.886, 4.844, 11.603], [6.972, 5.301, 8.545], [1.978, 2.149, 10.634], [0.412, 2.685, 6.756], [1.203, 8.597, 7.402], [1.874, 0.763, 8.38], [1.94, 2.366, 6.339], [6.348, 6.762, 8.018], [9.304, 9.305, 13.407], [10.326, 4.081, 6.191], [7.068, 9.426, 5.886], [8.041, 10.284, 8.485], [0.317, 2.795, 8.384], [5.426, 8.448, 9.947], [1.351, 5.126, 11.098], [9.375, 7.399, 7.436], [2.1, 6.208, 6.985], [9.219, 7.242, 5.819], [4.06, 9.236, 6.145], [2.875, 1.327, 7.19], [0.381, 3.878, 11.499], [3.12, 4.274, 8.41], [8.546, 5.795, 5.494], [6.964, 5.806, 11.6], [5.885, 9.898, 11.966], [1.636, 7.568, 6.212], [6.721, 7.362, 11.872], [5.764, 4.244, 8.385], [7.413, 5.526, 10.081], [4.244, 3.963, 11.673], [8.265, 1.59, 6.321], [5.1, 7.732, 8.563], [0.498, 7.896, 11.331], [4.517, 3.126, 10.315], [7.691, 10.301, 10.068], [0.289, 7.352, 5.286], [3.415, 0.221, 6.146], [9.755, 8.576, 12.049], [1.859, 8.475, 11.992], [9.588, 9.929, 8.15], [8.15, 5.418, 12.609], [2.634, 6.81, 14.205], [8.257, 10.392, 12.806], [7.849, 1.303, 7.9], [10.303, 8.498, 8.199], [2.657, 5.803, 8.459], [1.477, 5.686, 9.562], [7.112, 9.356, 7.518], [8.732, 4.411, 6.312], [4.313, 8.902, 7.696], [8.168, 8.371, 5.284], [0.985, 1.688, 9.384], [10.438, 10.216, 14.152], [0.2, 8.134, 9.737], [4.19, 2.051, 7.836], [7.878, 3.098, 5.82], [4.263, 10.026, 19.368], [7.78, 5.471, 16.956], [0.769, 5.984, 20.945], [7.834, 3.344, 20.42], [0.75, 4.317, 24.715], [0.74, 3.362, 20.789], [4.252, 4.317, 24.715], [0.751, 9.566, 24.715], [9.503, 1.908, 22.706], [7.723, 0.812, 21.08], [8.58, 3.343, 13.616], [7.752, 9.565, 24.714], [7.77, 9.949, 19.482], [4.201, 4.816, 19.252], [6.042, 7.376, 20.566], [4.253, 9.566, 24.715], [2.485, 7.451, 20.55], [6.002, 9.883, 22.895], [6.0, 1.91, 22.706], [9.503, 9.883, 22.894], [8.792, 7.948, 17.07], [9.503, 8.861, 19.216], [0.799, 4.775, 19.181], [2.501, 8.415, 24.286], [4.248, 7.126, 24.653], [7.835, 2.83, 17.238], [9.503, 3.166, 24.288], [8.822, 8.152, 14.427], [4.252, 5.751, 23.185], [7.754, 4.316, 24.716], [7.754, 7.124, 24.656], [4.253, 1.876, 24.662], [9.474, 7.339, 20.598], [2.501, 4.635, 22.897], [6.058, 8.873, 19.106], [0.581, 0.087, 17.398], [9.503, 4.63, 22.893], [6.002, 3.166, 24.289], [9.503, 8.415, 24.286], [4.478, 10.473, 17.293], [0.752, 7.124, 24.659], [4.253, 0.504, 23.19], [2.496, 7.161, 22.701], [4.188, 5.983, 20.963], [0.753, 1.875, 24.661], [0.96, 7.692, 16.095], [9.546, 1.58, 17.238], [0.781, 10.025, 19.38], [2.504, 1.913, 22.707], [3.443, 8.256, 16.526], [9.592, 2.217, 20.623], [2.502, 3.168, 24.29], [0.726, 0.81, 21.048], [4.236, 8.513, 20.796], [2.518, 2.248, 20.578], [6.003, 4.633, 22.897], [6.003, 7.159, 22.703], [5.986, 2.232, 20.624], [7.731, 6.035, 21.028], [7.793, 0.288, 17.265], [9.437, 0.832, 19.204], [7.753, 0.501, 23.188], [0.751, 5.753, 23.185], [9.444, 5.878, 19.069], [6.036, 0.904, 19.14], [7.752, 1.874, 24.657], [0.753, 0.503, 23.189], [4.28, 3.354, 20.781], [7.754, 5.75, 23.186], [9.505, 7.158, 22.703], [6.002, 8.416, 24.285], [2.503, 9.887, 22.898], [5.847, 3.512, 18.846], [2.605, 9.976, 16.196], [0.787, 8.506, 20.857], [7.749, 8.528, 20.942], [6.46, 2.907, 13.503], [2.493, 8.898, 18.969], [6.205, 4.147, 14.787], [10.496, 1.108, 14.223], [7.7, 4.608, 18.681], [6.886, 1.791, 11.819], [9.357, 6.73, 15.93], [9.58, 5.345, 14.514], [5.967, 6.008, 19.033], [2.455, 6.188, 18.913], [2.512, 3.641, 19.008], [6.486, 1.313, 14.844], [0.674, 5.314, 17.017], [2.55, 0.841, 19.209], [0.525, 1.791, 13.135], [4.264, 7.86, 12.39], [8.799, 4.658, 13.543], [2.384, 6.378, 16.389], [10.053, 1.73, 15.334], [0.542, 6.338, 11.773], [4.766, 2.562, 16.587], [6.131, 1.451, 16.921], [3.805, 5.275, 16.916], [4.338, 0.801, 21.052], [9.929, 3.239, 18.598]]}, "structure_after_r2SCAN": {"cell_angstrom": [10.5, 10.5, 30.0], "elements": "Si O Si O O O O O O Si O O O O Si Si O Si O Si O O O O Si O Si Si O O Si O O Si Si Si O O O Si O Si O O O Si Si Si Si O O O O O O O O O O O Si Si O O Si O O Si O O O O Hf O O O O O O O O O O O Hf Hf Hf O Hf O O O O O Hf Hf O O Hf O Hf O O O Hf O O O O Hf Hf O O Hf O O O O Hf Hf O O Hf Hf O O Hf O O Hf O O O Hf Hf O O O Hf O Hf O Hf O O U O O U O O B U O U O O O O O O O O O B U O O O U O O O", "tags": "11101010110010101110000110000110000010011010110111100110111000100001110011112122211211121222111221212222121122212221211121121112211112211221222211111111111111111111111111111", "positions_angstrom": [[5.598, 8.473, 11.54], [10.346, 1.334, 10.51], [2.877, 8.13, 13.038], [9.895, 1.526, 6.213], [5.485, 5.057, 11.776], [2.95, 8.216, 5.491], [2.829, 9.452, 13.979], [3.954, 6.67, 8.915], [4.398, 3.07, 12.878], [0.677, 2.341, 11.56], [7.539, 0.433, 5.444], [5.524, 9.154, 5.416], [2.285, 1.183, 15.335], [8.316, 4.594, 7.856], [7.3, 0.336, 11.561], [4.426, 3.384, 8.738], [2.78, 4.862, 11.576], [6.962, 5.312, 8.51], [2.002, 2.239, 10.57], [0.412, 2.685, 6.756], [1.203, 8.597, 7.402], [1.874, 0.763, 8.38], [1.94, 2.366, 6.339], [6.326, 6.758, 7.954], [9.388, 9.515, 13.406], [10.326, 4.081, 6.191], [7.068, 9.426, 5.886], [8.041, 10.284, 8.485], [0.317, 2.795, 8.384], [5.496, 8.438, 9.929], [1.26, 5.162, 11.042], [9.375, 7.399, 7.436], [2.1, 6.208, 6.985], [9.219, 7.242, 5.819], [4.06, 9.236, 6.145], [2.875, 1.327, 7.19], [0.284, 3.907, 11.376], [3.12, 4.274, 8.41], [8.546, 5.795, 5.494], [6.885, 5.874, 11.536], [5.993, 9.97, 11.961], [1.636, 7.568, 6.212], [6.791, 7.426, 11.904], [5.764, 4.244, 8.385], [7.387, 5.608, 10.04], [4.162, 4.032, 11.621], [8.265, 1.59, 6.321], [5.103, 7.729, 8.551], [0.466, 7.9, 11.297], [4.495, 3.144, 10.314], [7.723, 10.318, 10.063], [0.289, 7.352, 5.286], [3.415, 0.221, 6.146], [9.849, 8.614, 12.17], [1.931, 8.42, 11.723], [9.588, 9.929, 8.15], [7.921, 5.192, 12.555], [2.5, 6.842, 13.956], [8.399, 10.595, 12.722], [7.849, 1.303, 7.9], [10.303, 8.498, 8.199], [2.657, 5.803, 8.459], [1.443, 5.736, 9.526], [7.112, 9.356, 7.518], [8.732, 4.411, 6.312], [4.313, 8.902, 7.696], [8.168, 8.371, 5.284], [1.002, 1.697, 9.364], [10.59, 10.388, 14.082], [0.088, 8.139, 9.743], [4.19, 2.051, 7.836], [7.878, 3.098, 5.82], [4.118, 10.123, 18.995], [7.677, 5.533, 16.69], [0.623, 6.091, 20.568], [7.685, 3.438, 20.135], [0.631, 4.415, 24.318], [0.603, 3.459, 20.42], [4.132, 4.415, 24.318], [0.632, 9.664, 24.318], [9.384, 2.006, 22.309], [7.609, 0.88, 20.645], [8.567, 3.521, 13.934], [7.632, 9.663, 24.318], [7.654, 10.032, 19.022], [4.078, 4.908, 18.826], [5.897, 7.498, 20.168], [4.134, 9.663, 24.318], [2.375, 7.557, 20.178], [5.883, 9.981, 22.498], [5.881, 2.008, 22.309], [9.384, 9.98, 22.498], [7.962, 8.071, 16.959], [9.43, 8.966, 18.778], [0.679, 4.874, 18.851], [2.382, 8.513, 23.889], [4.129, 7.223, 24.256], [7.618, 2.93, 16.916], [9.383, 3.264, 23.891], [8.782, 8.551, 14.553], [4.133, 5.848, 22.788], [7.635, 4.414, 24.319], [7.635, 7.222, 24.259], [4.134, 1.974, 24.265], [9.388, 7.475, 20.188], [2.382, 4.732, 22.5], [5.905, 8.992, 18.744], [0.525, 0.071, 17.024], [9.383, 4.728, 22.496], [5.883, 3.263, 23.892], [9.383, 8.512, 23.889], [4.245, 10.495, 16.915], [0.633, 7.222, 24.262], [4.134, 0.601, 22.793], [2.377, 7.259, 22.304], [4.072, 6.106, 20.549], [0.633, 1.973, 24.264], [0.702, 7.817, 15.967], [9.282, 1.795, 16.93], [0.674, 10.129, 19.043], [2.384, 2.011, 22.31], [3.286, 8.11, 16.258], [9.455, 2.316, 20.264], [2.383, 3.265, 23.893], [0.597, 0.919, 20.679], [4.109, 8.628, 20.436], [2.396, 2.352, 20.206], [5.884, 4.731, 22.5], [5.884, 7.256, 22.306], [5.838, 2.325, 20.248], [7.66, 6.09, 20.542], [7.683, 0.395, 16.91], [9.378, 0.953, 18.804], [7.634, 0.598, 22.791], [0.632, 5.85, 22.788], [9.401, 6.137, 18.544], [5.866, 1.002, 18.735], [7.633, 1.972, 24.26], [0.634, 0.601, 22.792], [4.147, 3.447, 20.401], [7.635, 5.848, 22.789], [9.386, 7.256, 22.306], [5.883, 8.513, 23.888], [2.384, 9.984, 22.501], [5.752, 3.637, 18.53], [2.315, 9.993, 15.932], [0.669, 8.624, 20.499], [7.648, 8.603, 20.493], [6.501, 3.128, 13.322], [2.366, 8.997, 18.6], [6.098, 4.274, 14.634], [10.692, 1.282, 14.16], [7.573, 4.758, 18.441], [6.968, 1.93, 11.692], [9.161, 7.088, 16.024], [9.314, 5.784, 14.433], [5.877, 6.125, 18.649], [2.289, 6.3, 18.548], [2.37, 3.745, 18.654], [6.35, 1.438, 14.545], [0.694, 5.292, 16.674], [2.411, 0.954, 18.83], [0.732, 1.944, 13.084], [4.336, 7.961, 12.362], [8.68, 4.826, 13.67], [2.29, 6.401, 16.122], [10.165, 1.93, 15.207], [0.435, 6.347, 11.742], [4.523, 2.607, 16.339], [5.917, 1.513, 16.567], [3.808, 5.342, 16.742], [4.208, 0.903, 20.665], [9.659, 3.454, 18.318]]}, "run_times": ["melt and quench of 2 cells with the learned potential PET-MAD, 64 runs (173 atoms): 2,401 to 6,276 s each on 4 vCPUs (AMD EPYC, Intel Xeon).", "r²SCAN relaxation, 126 runs (173 atoms): 574 to 7,458 s each on 16 vCPUs (AMD EPYC, Intel Xeon).", "HSE06 single point, 4 runs (173 atoms): 693 to 2,666 s each on 16 vCPUs (AMD EPYC, Intel Xeon)."]}